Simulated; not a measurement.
{"formula": "NpRu2RhB2", "space_group": "Cmmm", "property": "orbital make-up of the electronic states", "method": {"name": "r²SCAN, with Löwdin's projections of the states", "program": "our DFT code", "known_error": "In our tests on 61 crystals, our DFT code and VASP agreed within 0.05 eV on a centre and 1 point on a share nine times in ten, but another choice of orbitals often changes a share by 10 to 60% of itself, and typically moves a centre by 0.1 eV, or by 0.3 for an early metal's d and 0.7 for a metal's p."}, "notes": ["Our DFT code projects the states on free atoms' orbitals, made orthogonal by Löwdin's method, and our own script averages over energy, so counts and shares are approximate.", "A shell's centre is the mean energy of the middle 80% of its filled states, over all its element's atoms, and its marks are the means around their 10% and 90% points. Its count includes its share of the bonds, so a formally empty shell has one too.", "Energies are from the Fermi level, and states are counted down to −12 eV, or −17 for Np 6d and B 2p. A shell may have gaps between its marks, so its centre is a mean and needn't be a level. Weight in a distant band can pull a mark far out, and the centre too.", "In reality the 5f states of Np are much changed by spin–orbit coupling and by correlation, which are left out, so their figures are only a rough guide.", "Densities of states are of both spins, and are converged to about 5%, except beside narrow peaks and in dips. Those at the Fermi level are averaged over about 0.1 eV, so beside a steep edge they take in its tail.", "The rest of the states lies in shells that aren't named, such as most elements' outer s, or in no orbital, as between the atoms. Most metals' empty p shells aren't projected on, so their neighbours' counts and shares take in part of that weight.", "The d shell of Np is wide enough to take in part of the neighbours' states, so its weight in the filled states and at the Fermi level can be too high.", "The remaining notes are on the crystal's structure and ground state.", "A partly filled 5f shell has several states in r²SCAN, and a calculation can end in one that is up to 0.1 eV per atom above the lowest, with another gap and another ranking of the magnetic orders. In our tests, r²SCAN's volumes for metals with moments on uranium, plutonium or americium ran from 6% too small to 15% too large.", "The ground state's moments on neptunium are the spins alone, without the orbital moments that spin–orbit coupling brings. The real moments on neptunium, and their order, may be quite different, and in many such metals they vanish.", "DFT can miss strong correlation in the 5f bands of neptunium, so the real states at the Fermi level may be quite different.", "r²SCAN can give a metal moments that are too large, or that the real one lacks, and can choose the wrong order."], "values": {"filled_shells": {"Np 6d": {"electrons_per_atom": 2.4, "centre_eV": -2.79, "lower_mark_eV": -6.6, "upper_mark_eV": -0.7}, "Np 5f": {"electrons_per_atom": 4.0, "centre_eV": -0.99, "lower_mark_eV": -2.3, "upper_mark_eV": -0.3}, "Ru 4d": {"electrons_per_atom": 7.2, "centre_eV": -2.85, "lower_mark_eV": -6.0, "upper_mark_eV": -0.8}, "Rh 4d": {"electrons_per_atom": 8.1, "centre_eV": -3.19, "lower_mark_eV": -5.9, "upper_mark_eV": -1.1}, "B 2p": {"electrons_per_atom": 2.3, "centre_eV": -4.08, "lower_mark_eV": -6.2, "upper_mark_eV": -1.3}}, "states_at_the_fermi_level_per_eV_per_atom": 0.52, "mean_states_per_eV_per_atom_in_ranges_from_the_fermi_level": {"−1.5 to 0 eV": 1.09, "−0.3 to 0 eV": 0.51, "0 to 0.3 eV": 0.47, "0 to 1.5 eV": 0.62}, "shares_at_the_fermi_level_percent": {"Np 5f": 38, "Ru 4d": 32, "Rh 4d": 10, "Np 6d": 7, "B 2p": 7, "the rest": 5}, "states_at_the_fermi_level_per_eV_per_atom_of_its_element": {"Np 6d": 0.23, "Np 5f": 1.17, "Ru 4d": 0.5, "Rh 4d": 0.32, "B 2p": 0.11}}, "structure": {"cell": {"a": 5.613, "b": 9.433, "c": 2.963}, "sites": [["Np", "2a", 0, 0, 0], ["Ru", "4f", 0.25, 0.25, 0.5], ["Rh", "2c", 0.5, 0, 0.5], ["B", "4i", 0, 0.3279, 0]], "relaxed_in": "r²SCAN", "starting_structure": "a guess, made by putting other elements into another crystal's structure, and relaxing or resizing it with learned potentials"}, "ground_state": {"method": "r²SCAN", "program": "our DFT code", "energy_above_hull_meV_per_atom": 0, "magnetic_order": "ferromagnetic"}, "notes_on_the_results": {"notes": ["Within 1.5 eV of the Fermi level the density of states, per eV and atom and averaged over about 0.1 eV, is highest (1.46) at −1.20 eV. It stays above half of that from −2.38 to −0.33 eV, which reaches beyond those 1.5 eV. Within 1.5 eV of the Fermi level it is lowest (0.36) at +0.30 eV."]}, "run_times": {"this_property": ["Our DFT code, r²SCAN single point with density of states (6 atoms, 768 k-points, 4,312-point k-mesh for the density of states, spin-polarised): 59 s on 16 vCPUs (Intel Xeon)."]}}